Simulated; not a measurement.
{"formula": "Np3Se4", "space_group": "I-43d", "property": "band gap", "method": {"name": "HSE06, without phonons or spin–orbit coupling", "program": "dft", "known_error": "In our tests HSE06 gave no result for about one crystal in 500."}, "notes": ["The remaining notes are on the crystal's structure and ground state.", "A partly filled 5f shell has several states in r²SCAN, and a calculation can end in one that is up to 0.1 eV per atom above the lowest, with another gap and another ranking of the magnetic orders. In our tests, r²SCAN's volumes for metals with moments on uranium, plutonium or americium ran from 6% too small to 15% too large.", "The ground state's moments on neptunium are the spins alone, without the orbital moments that spin–orbit coupling brings. The real moments on neptunium, and their order, may be quite different, and in many such metals they vanish.", "DFT can miss strong correlation in the 5f bands of neptunium, so the real states at the Fermi level may be quite different.", "r²SCAN can give a metal moments that are too large, or that the real one lacks, and can choose the wrong order."], "caution": "The crystal's structure or ground state is in some doubt; see the notes after the results.", "values": {"band_gap_eV": null}, "structure": {"cell": {"a": 8.887}, "sites": [["Np", "12a", 0.375, 0, 0.25], ["Se", "16c", 0.0747, 0.0747, 0.0747]], "relaxed_in": "r²SCAN", "starting_structure": "a measured one from the Crystallography Open Database"}, "ground_state": {"method": "r²SCAN", "program": "dft", "energy_above_hull_meV_per_atom": 16, "band_gap_eV": 0.0, "band_gap_with_spin_orbit_eV": 0.0, "magnetic_order": "ferromagnetic", "kind_of_order_is_decided_in_this_method": false}, "notes_on_the_results": {"notes": ["HSE06 gave no result. The electrons did not reach self-consistency.", "The remaining notes are on the crystal's structure and ground state.", "The magnetic order is undecided, since an order that lay near or below parallel spins in rougher runs has no final run on this structure.", "Relaxing the crystal in its magnetic order failed or led to another order, so its structure is not its own minimum.", "A distortion to a lower symmetry shifts atoms by up to 0.06 Å, which is averaged out in the structure that is given."]}, "run_times": {"this_property": ["HSE06 single point with band energies, with its SCF unconverged, 2 runs (14 atoms, 45 k-points, bands at 11 k-points, spin-polarised): 3.2 to 3.4 min each on 16 vCPUs (AMD EPYC).", "HSE06 single point with band energies, with its SCF unconverged, 2 runs (14 atoms, 45 k-points, bands at 11 k-points, spin-polarised): 3.8 to 6.2 min each on 32 vCPUs (AMD EPYC).", "PBEsol+U single point, 3 runs (14 atoms, 8 k-points, spin-polarised): 32 s to 8.4 min each on 4 vCPUs (AMD EPYC), summing to 16 min.", "PBEsol+U search for the lowest filling of the orbitals (14 atoms, 8 k-points, spin-polarised, light settings): 6.7 min on 4 vCPUs (AMD EPYC).", "PBEsol+U single point, with its SCF unconverged (14 atoms, 8 k-points, spin-polarised): 1.8 min on 4 vCPUs (AMD EPYC).", "Together these used 8.7 vCPU-hours."]}}